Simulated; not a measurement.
{"property": "core-level binding energies and their shifts (XPS)", "surface": "bare TiN(100)", "species": "AlMe3 (trimethylaluminium), adsorbed whole. Its Al is bonded to 1 N of the surface; 2 of its C are each bonded to 1 Ti of the surface.", "structure_from": "r²SCAN+rVV10 in our DFT code relaxed it, after a search with a learned potential. It's the lowest structure found in which the adsorbate stays whole, and its reactions, which may lead lower, weren't searched for. In that functional it lies at -2.15 eV from the clean slab and the free adsorbate.", "series": ["Core levels after adsorption of the methylaluminium chlorides on bare TiN(100), changing the number of Cl", "Core levels after adsorption of compounds of Al on bare TiN(100), changing the ligands", "Core levels after adsorption of the compounds MMe3 on bare TiN(100), changing the central atom M", "Core levels after adsorption of AlMe3 on the bare (100) faces of cubic nitrides and carbides, changing the compound", "Core levels after adsorption of AlMe3 on the metals, nitrides and oxides that meet in selective deposition, changing the surface"], "slab": "The slab was cut from the bulk crystal, with 4 atomic layers. The lowest 2 are held at the bulk's places. Here its cell has 52 Ti, 52 N, Al, 3 C and 9 H in all, on 1.16 nm², which makes 0.86 of the added species per nm².", "definition": "A binding energy is the energy that takes one electron out of that atom's core shell, with the other electrons relaxed and the nuclei held, as in the main line of an X-ray photoelectron spectrum (XPS). It counts from the Fermi level. For a shift from a gas, the clean face's work function is added. A shift is this line less the other, so that a positive one is a higher binding energy. Its initial-state part is the change in the depth of the shell's Kohn–Sham level without a hole, and its final-state part is the rest, which is negative where the hole is better screened. Satellites, multiplets and vibrations are left out.", "method": "Plane-wave PAW DFT in VASP 6.6.1, in r²SCAN, RPBE and PBEsol, all on that one structure, with a cutoff of 450 eV, real-space projectors, Gaussian smearing of 0.15 eV, a Γ-centred 3×3 mesh, and the Coulomb kernel cut off across the vacuum. The PAW files are Ti_sv, N_GW, Al_GW, C and H. Each energy is the difference of two self-consistent total energies, with and without the hole (ΔSCF). The hole is spherical and has no spin, and the rest of the core is frozen. The runs have no spin. The electron goes to the Fermi level. Our own classical correction, for a charge and its mirror image with the calculated dipole, takes out the repulsion of the hole's periodic images. Charges are Bader's, from critic2, and count the hole's own. They're only a rough guide to a shift, since a hole makes its atom's basin swell, and the border between two atoms of one element moves easily. So a species' gain of Bader electrons overstates what the hole draws from the slab, most of all where its atom is bonded to the surface. A bond here is a distance within about 0.4 Å of the sum of two covalent radii.", "scale": "The calculation gives only differences, so each functional is made to match one measured line of each element, which no shift depends on: Al 2p3/2 at 72.7 eV from the Fermi level in aluminium (as given by Preobrajenski et al., 2021); C 1s at 290.84 eV in CH4 gas (as given by Wang and Chong, 2025); Ti 2p3/2 at 453.8 eV from the Fermi level in titanium (as given by the X-Ray Data Booklet); N 1s at 405.52 eV in NH3 gas (as given by Jana and Herbert, 2023).", "known_errors": "Our lab check was on faces of metals, clean and with atoms or small molecules. r²SCAN missed 19 measured shifts of the substrate's own top atoms by 0.07 eV on average, or 20% of their mean size (RPBE by 0.06 eV and PBEsol by 0.06 eV), and by 0.1 at most, and had the right sign in 15 of the 15 of 0.2 eV or more. It missed 34 binding energies by 0.20 eV on average, or 0.05% (RPBE by 0.26 eV and PBEsol by 0.27 eV), and by 0.7 at most. In a change of those from one species or surface to another it missed by 0.29 eV, or 23% of the changes' mean size. That met our own marks. It had no case like this one, with such a species on this sort of substrate, so these values' errors may be larger. The scale of Al and Ti is set in a metallic crystal, and carries over to other materials less well. On such scales r²SCAN's binding energies of gases were off from measurements by -0.1 to +0.1 eV for Sn, -1.2 to -0.3 eV for Ti, -1.1 to -0.3 eV for Cr, +0.3 to +0.4 eV for Fe and +0.2 to +0.9 eV for Co (at most 0.3%), and no other element was tested. A distance between such a line and another element's has that error too, and shifts between like compounds should be surer. On the molecules by which we chose the PAW files, r²SCAN's shifts differed on average from those of all-electron PySCF, whose whole core relaxes, by 0.15 eV for Al (6%; 6 molecules; 0.09 eV in the final-state part alone), 0.05 eV for C (1%; 10 molecules; 0.03 eV in the final-state part alone), 0.09 eV for Ti (3%; 3 molecules; 0.10 eV in the final-state part alone) and 0.04 eV for N (1%; 8 molecules; 0.02 eV in the final-state part alone). In tests on Al, Cu or Ru, a line moved by 0.02 eV on average and 0.07 at most with the holes twice as far apart, at the same coverage (6 holes, in PBEsol); by 0.01 eV on average and 0.02 at most with a finer k-mesh (6 holes, in PBEsol); by 0.04 eV on average and 0.14 at most with a cutoff of 600 eV and exact projectors (6 holes, in r²SCAN). At the top of a tall species the holes' distance moved one by 0.11 eV. No thicker slab of a metal was tested. No shift of a surface species from a free molecule was checked against measurements, and such a one also has the error of the face's vacuum level. The lines are for this coverage, and include the field of the species in the other cells. In three PBEsol tests outside metals, a quarter of the coverage moved a line by 0.14 to 0.37 eV, or 14 to 27% of the species' change to the vacuum level. A line also depends on its structure: bonds 0.02 Å shorter moved one molecule's Hf 4f by 0.22 eV.", "substrate": {"about": "Its own lines are of a hole in a supercell of 128 atoms of the bulk crystal, at the slab's calculated lattice. The scales' crystals have lattices of their own, so even a pure metal's line can differ a little from the one that sets its scale.", "binding_energy_eV": {"Ti 2p3/2": {"r²SCAN": 454.73, "RPBE": 454.75, "PBEsol": 454.76}, "N 1s": {"r²SCAN": 397.22, "RPBE": 397.22, "PBEsol": 397.43}}, "clean_face's_work_function_eV": {"r²SCAN": 2.71, "RPBE": 2.63, "PBEsol": 2.91}, "work_function_with_the_species_in_r²SCAN_eV": 3.03}, "lines": [{"line": "Al 2p3/2", "atom": "Al1", "which_is": "Al in AlMe3, bonded to 3 C, and to N of the surface", "atoms_like_it_with_itself": 1, "bond_lengths_ang": {"C": [1.98, 2.02, 2.02], "surface N": [1.94]}, "height_over_the_clean_face's_outermost_heavy_atom_ang": 2.0, "binding_energy_eV": {"r²SCAN": 73.46, "RPBE": 73.39, "PBEsol": 73.25}, "shifts": [{"from": "free AlMe3's Al bonded to 3 C", "eV": {"r²SCAN": -3.17, "RPBE": -3.27, "PBEsol": -3.16}, "initial-state_part_in_r²SCAN_eV": -0.75, "final-state_part_in_r²SCAN_eV": -2.42}], "in_r²SCAN": {"bader_charge_without_and_with_the_hole_e": [2.31, 2.37], "species'_gain_of_bader_electrons_with_the_hole": 0.47, "correction_for_the_hole's_images_already_included_eV": -0.04}}, {"line": "C 1s", "atom": "C2", "which_is": "C in AlMe3, bonded to 3 H and Al, and to Ti of the surface", "atoms_like_it_with_itself": 2, "bond_lengths_ang": {"H": [1.09, 1.1, 1.1], "Al": [2.02], "surface Ti": [2.62]}, "height_over_the_clean_face's_outermost_heavy_atom_ang": 2.5, "doubt": "With a hole in every cell the work function is under 2 eV, so the species probably draws too many electrons. In one such test, putting the holes twice as far apart cut those by 30%, and the line by 0.11 eV.", "binding_energy_eV": {"r²SCAN": 284.45, "RPBE": 284.4, "PBEsol": 284.38}, "shifts": [{"from": "free AlMe3's C bonded to 3 H and Al", "eV": {"r²SCAN": -2.3, "RPBE": -2.41, "PBEsol": -2.26}, "initial-state_part_in_r²SCAN_eV": -0.14, "final-state_part_in_r²SCAN_eV": -2.16}], "in_r²SCAN": {"bader_charge_without_and_with_the_hole_e": [-0.78, -1.4], "species'_gain_of_bader_electrons_with_the_hole": 0.35, "correction_for_the_hole's_images_already_included_eV": -0.05}}, {"line": "C 1s", "atom": "C3", "which_is": "C in AlMe3, bonded to 3 H and Al", "atoms_like_it_with_itself": 1, "bond_lengths_ang": {"H": [1.1, 1.1, 1.1], "Al": [1.98]}, "height_over_the_clean_face's_outermost_heavy_atom_ang": 2.9, "doubt": "With a hole in every cell the work function is under 2 eV, so the species probably draws too many electrons. In one such test, putting the holes twice as far apart cut those by 30%, and the line by 0.11 eV.", "binding_energy_eV": {"r²SCAN": 284.39, "RPBE": 284.34, "PBEsol": 284.29}, "shifts": [{"from": "free AlMe3's C bonded to 3 H and Al", "eV": {"r²SCAN": -2.36, "RPBE": -2.48, "PBEsol": -2.35}, "initial-state_part_in_r²SCAN_eV": -0.33, "final-state_part_in_r²SCAN_eV": -2.03}], "in_r²SCAN": {"bader_charge_without_and_with_the_hole_e": [-0.72, -1.39], "species'_gain_of_bader_electrons_with_the_hole": 0.4, "correction_for_the_hole's_images_already_included_eV": -0.06}}, {"line": "Ti 2p3/2", "atom": "Ti4", "which_is": "surface Ti bonded to 5 N, and to C of the species", "atoms_like_it_with_itself": 2, "bond_lengths_ang": {"N": [2.06, 2.06, 2.13, 2.13, 2.19], "species C": [2.62]}, "height_over_the_clean_face's_outermost_heavy_atom_ang": -0.1, "binding_energy_eV": {"r²SCAN": 454.8, "RPBE": 454.81, "PBEsol": 454.82}, "shifts": [{"from": "the substrate's own line", "eV": {"r²SCAN": 0.07, "RPBE": 0.06, "PBEsol": 0.06}, "initial-state_part_in_r²SCAN_eV": 0.17, "final-state_part_in_r²SCAN_eV": -0.1}], "in_r²SCAN": {"bader_charge_without_and_with_the_hole_e": [1.82, 1.44], "correction_for_the_hole's_images_already_included_eV": 0.0}}, {"line": "N 1s", "atom": "N5", "which_is": "surface N bonded to 5 Ti, and to Al of the species", "atoms_like_it_with_itself": 1, "bond_lengths_ang": {"Ti": [2.18, 2.18, 2.18, 2.19, 2.19], "species Al": [1.94]}, "height_over_the_clean_face's_outermost_heavy_atom_ang": 0.1, "binding_energy_eV": {"r²SCAN": 397.15, "RPBE": 397.13, "PBEsol": 397.33}, "shifts": [{"from": "the substrate's own line", "eV": {"r²SCAN": -0.07, "RPBE": -0.09, "PBEsol": -0.1}, "initial-state_part_in_r²SCAN_eV": -0.17, "final-state_part_in_r²SCAN_eV": 0.1}], "in_r²SCAN": {"bader_charge_without_and_with_the_hole_e": [-2.0, -1.63], "correction_for_the_hole's_images_already_included_eV": 0.0}}], "agreement_of_the_functionals": {"shifts_whose_sign_they_agree_on": 3, "shifts_whose_sign_they_disagree_on": 0, "other_shifts_within_0.1_eV_of_zero_in_one_or_more": 2, "their_mean_span": "0.09 eV, or 5% of the shifts' mean size"}, "clean_face's_top_atoms'_binding_energies_in_r²SCAN_eV": ["N bonded to 5 Ti, 0.0 Å deep: 396.83", "Ti bonded to 5 N, 0.2 Å deep: 454.80", "N bonded to 6 Ti, 2.2 Å deep: 397.44", "Ti bonded to 6 N, 2.2 Å deep: 454.55"], "structure": {"about": "In Å, with z along the outward normal. The atoms with lines are numbered, and the rest of the species and the slab's nearest atoms follow.", "cell_ang": [[10.77, 0.0, 0.0], [0.0, 10.77, 0.0], [0.0, 0.0, 21.0]], "atoms": ["Al1 0.00 0.00 0.00", "C2 1.77 0.80 0.53", "C3 -1.48 0.97 0.90", "Ti4 1.91 0.59 -2.07", "N5 -0.23 0.16 -1.92", "C -0.05 -1.95 0.53", "H 0.53 -1.86 1.46", "H 0.38 -2.84 0.06", "H -1.07 -2.21 0.81", "H -1.34 0.86 1.99", "H -2.48 0.58 0.68", "H -1.52 2.04 0.70", "H 1.62 1.85 0.80", "H 1.92 0.24 1.46", "H 2.76 0.75 0.06", "N 1.84 0.57 -4.13", "N 3.93 1.00 -2.01", "N 2.27 -1.51 -2.00", "N 1.43 2.66 -2.02", "Ti -0.21 0.15 -4.09", "Ti -0.66 2.29 -2.14", "Ti -2.36 -0.25 -2.14", "Ti 0.18 -1.99 -2.07", "N 0.60 -4.00 -2.01", "Ti 3.90 0.98 -4.15", "Ti 2.24 -1.48 -4.13", "Ti 1.43 2.62 -4.15", "N -1.90 -2.34 -2.02", "Ti 3.50 3.08 -2.15", "Ti 4.35 -1.10 -2.15", "N -2.72 1.82 -2.03", "N 0.18 -1.91 -4.13", "N -0.64 2.23 -4.14", "N -2.30 -0.25 -4.14", "Ti 2.69 -3.57 -2.15", "Ti -1.48 -4.42 -2.15", "N -4.37 -0.67 -1.99", "N -1.06 4.30 -1.99", "N 4.33 -1.08 -4.14"]}, "run_times": ["the ground state of a slab in VASP, in PBEsol and then RPBE and then r²SCAN (117 atoms): 2,346 s on 16 vCPUs (AMD EPYC).", "a core hole of a slab in VASP, in PBEsol and then RPBE and then r²SCAN, 5 runs (117 atoms): 1,754 to 4,526 s each on 16 vCPUs (AMD EPYC, Intel Xeon)."]}